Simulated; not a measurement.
{"formula": "SrYSe2F", "space_group": "P4/nmm", "property": "spin–orbit splittings at the band edges", "method": {"name": "r²SCAN with spin–orbit coupling", "program": "dft", "known_error": "In our tests on 11 semiconductors with no atom heavier than tellurium, r²SCAN's split-off energies were typically 5% under the measured ones (in Carrier and Wei, arXiv:cond-mat/0403409), while its gaps are usually too narrow, and its spin splittings have had only one test against measurement (Sakano et al., arXiv:1205.3005)."}, "notes": ["The bands, and so the gap, were made self-consistent with spin–orbit coupling, with no atom moved.", "The crystal has an inversion, which with time reversal keeps every level twofold, so no band's spins are split."], "caution": "The crystal's structure or ground state is in some doubt; see the notes after the results.", "values": {"r²SCAN_gap_without_the_coupling_eV": 0.38, "r²SCAN_gap_with_the_coupling_eV": 0.29, "valence_top_at": "Γ", "conduction_bottom_at": "Γ", "valence_spin_splitting_meV": 0, "valence_spin_splitting_coefficient_α_eV_Å": 0, "conduction_spin_splitting_meV": 0, "conduction_spin_splitting_coefficient_α_eV_Å": 0}, "structure": {"origin_choice": 2, "cell": {"a": 4.103, "c": 14.429}, "sites": [["Sr", "2c", 0.25, 0.25, 0.0973], ["Y", "2c", 0.25, 0.25, 0.6223], ["Se", "2c", 0.25, 0.25, 0.4094], ["Se", "2c", 0.25, 0.25, 0.8025], ["F", "2a", 0.75, 0.25, 0]], "relaxed_in": "r²SCAN", "starting_structure": "a calculated one from the Alexandria database"}, "ground_state": {"method": "r²SCAN", "program": "dft", "energy_above_hull_meV_per_atom": 93, "magnetic_order": "none"}, "notes_on_the_results": {"notes": ["Without the coupling, neither edge is a threefold level that lies clear of the other bands, so no split-off energy is given.", "The remaining notes are on the crystal's structure and ground state.", "In r²SCAN, a gap as narrow as this crystal's is often half the real one, or less."]}, "run_times": {"this_property": ["r²SCAN+SOC single point with band energies (10 atoms, 64 k-points, with a search for the band edges over many further k-points): 8 s on 16 vCPUs (AMD EPYC)."]}}